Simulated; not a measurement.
{"formula": "Ba2Zr3O8", "space_group": "C2/m", "property": "quasiparticle band gap", "method": {"name": "G₀W₀ from r²SCAN, without phonons or spin–orbit coupling, but for the values that name the coupling", "program": "dft", "known_error": "In our tests on 47 oxides of early transition metals, G₀W₀ from r²SCAN was nearly always too wide: by 0.3 eV on average against ten band gaps, and by 1.2 against 37 edges of absorption. With Ti, V or Cr that is probably partly because our basis is incomplete."}, "notes": ["For the gap with spin–orbit coupling, each band edge is moved as the coupling moves it in r²SCAN.", "Excitons absorb light below this gap: by some tens of meV in a covalent semiconductor, by up to several tenths of an eV in an oxide, and by 1 to 4 eV where molecular ions or separate groups, such as NO₂⁻ or VO₄³⁻, hold them.", "The DFT code gives the quasiparticle levels, and our own scripts extrapolate them in plane waves and k-points and interpolate them onto a denser mesh of k-points.", "Coordinates of k are in the reciprocal axes of the conventional cell."], "structure": {"cell": {"a": 12.541, "b": 6.629, "c": 5.563, "beta": 110.55}, "sites": [["Ba", "4i", 0.2814, 0, 0.8352], ["Zr", "2a", 0, 0, 0], ["Zr", "4h", 0, 0.2618, 0.5], ["O", "4i", 0.0912, 0, 0.4027], ["O", "4i", 0.3992, 0, 0.5273], ["O", "8j", 0.0957, 0.2146, 0.8858]], "relaxed_in": "r²SCAN", "starting_structure": "a guess, made by putting other elements into a known structure and scaling its cell"}, "values": {"band_gap_eV": 6.18, "gap_type": "indirect", "valence_top_at": "near k = (0, 0.5, 0)", "conduction_bottom_at": "zone-boundary point k = (0, 0, 0.5)", "least_direct_gap_eV": 6.38, "least_direct_gap_at": "Γ", "numerical_error_eV": 0.08, "quasiparticle_weight_at_valence_top": 0.77, "quasiparticle_weight_at_conduction_bottom": 0.81, "gap_between_the_same_states_in_r²SCAN_eV": 4.41, "gap_between_the_same_states_with_bare_exchange_eV": 14.5, "band_gap_with_spin_orbit_eV": 6.17, "least_direct_gap_with_spin_orbit_eV": 6.38}, "ground_state": {"method": "r²SCAN", "program": "dft", "energy_above_hull_meV_per_atom": 91, "band_gap_eV": 4.4, "magnetic_order": "none"}, "notes_on_the_results": {"notes": ["On 30 k-points, with the screening and the empty bands cut off at 100 eV, G₀W₀'s gap is an unconverged 5.84 eV. Extrapolating the mesh, from 18 and 30 points, changes that by 0.00 eV. Extrapolating the basis, by runs with harder PAW files and cutoffs of up to 260 eV on a coarser mesh, and by a remainder that is fitted to higher cutoffs in small cells, changes it by +0.34 eV. An edge lies between the mesh's points, where the correction is interpolated. The numerical error is about ±0.08 eV, mostly from the basis.", "Spin–orbit coupling changes r²SCAN's gap by under 0.02 eV."]}, "run_times": {"this_property": ["G₀W₀@r²SCAN quasiparticle energies with their ground state, 4 runs (13 atoms): from 19 s (6 k-points, 544 bands, 100 eV screening cutoff) to 78 s (6 k-points, 1,094 bands, 165 eV screening cutoff) on 4 vCPUs (AMD EPYC), summing to 2.5 min.", "G₀W₀@r²SCAN quasiparticle energies with their ground state, 2 runs (13 atoms): 20 s (30 k-points, 544 bands, 100 eV screening cutoff) and 54 s (6 k-points, 2,113 bands, 260 eV screening cutoff) on 16 vCPUs (AMD EPYC).", "r²SCAN single point with band energies, 2 runs (13 atoms, 48 k-points): 8 s (bands at 1 k-point) and 11 s (bands at 14 k-points) on 4 vCPUs (AMD EPYC).", "r²SCAN+SOC single point with band energies (13 atoms, 48 k-points, with a search for the band edges over many further k-points): 17 s on 16 vCPUs (AMD EPYC).", "Together these used 35 vCPU-minutes."]}}